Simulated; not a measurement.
{"formula": "CuGa0.25B0.75S2", "space_group": "I-42d", "property": "random alloy", "of": {"alloy": "CuGa1-xBxS2", "x": 0.75}, "method": {"name": "r²SCAN on a special quasirandom cell of 128 atoms, at 0 K and without the entropy of mixing; the gap is HSE06's without spin–orbit coupling, self-consistent on one k-point, plus what a dense mesh adds in the end members, and with degenerate band edges averaged", "program": "The DFT code, and icet 4.0 for the arrangement", "known_error": "In our tests on 14 alloys of tetrahedral semiconductors, the gap (with spin–orbit coupling, where that was calculated) was on average 0.2 eV narrower than the measured one (mostly at low temperature); and outside the nitrides the bowing was on average 0.1 eV off, and usually too small."}, "notes": ["The distances are means over each shared site's 4 nearest atoms."], "structure": {"cell": {"a": 5.067, "c": 9.428}, "sites": [["Cu", "4a", 0, 0, 0], [{"Ga": 0.25, "B": 0.75}, "4b", 0, 0, 0.5], ["S", "8d", 0.2897, 0.25, 0.125]], "relaxed_in": "r²SCAN", "starting_structure": "one between the relaxed CuGaS2 and CuBS2, both begun in the structure of CuGaS2, which is a measured one from the Crystallography Open Database"}, "values": {"band_gap_eV": 2.85, "band_gap_with_spin_orbit_eV": 2.84, "gap_type": "direct", "valence_top_at": "Γ", "conduction_bottom_at": "Γ", "bowing_at_this_x_eV": 0.12, "end_members_gaps_in_this_structure_eV": {"CuGaS2": 2.15, "CuBS2": 2.76}, "mixing_energy_meV_per_atom": 28.2, "interaction_parameter_eV_per_shared_site": 0.602, "formation_energy_eV_per_atom": -0.484, "density_g_per_cm3": 4.2, "volume_Å3_per_atom": 15.13, "volume_above_vegards_law_percent": 0.1, "mean_nearest_neighbour_distances_Å": {"Ga–S": 2.25, "B–S": 1.96}}, "ground_state": {"method": "r²SCAN", "program": "dft", "energy_above_hull_meV_per_atom": 28}, "notes_on_the_results": {"notes": ["Two conduction states at Γ cross in this series. One is zinc blende's s-like state, which is the lower of the two in CuGaS2. The cations' order folds the other to Γ from zinc blende's zone boundary, and it's the lower in CuBS2, whose least gap needn't be at Γ. This cell's edge is the folded one, by an unfolding of its semilocal levels onto zinc blende, with the shift that HSE06 gives them in the end members. So its gap at Γ is direct only by folding, and probably absorbs light weakly. The bowing is taken between the end members' HSE06 gaps to that same state, which are 3.20 eV in CuGaS2 and 2.76 in CuBS2.", "The structure is the supercell's average, in CuGaS2's symmetry, and the atoms lie up to 0.34 Å from its sites. A learned potential took the relaxation's first steps, and DFT finished it.", "The formation energy is relative to fcc Cu, α-rhombohedral B, α-Ga and orthorhombic S₈."]}, "run_times": {"this_property": ["r²SCAN single point, 2 runs (8 atoms): 7 s (75 k-points, spin-polarised) and 12 s (245 k-points) on 4 vCPUs.", "r²SCAN relaxation (8 atoms, 75 k-points, 4 steps): 6 s on 4 vCPUs (AMD EPYC 9R45).", "r²SCAN single point with band energies, 2 runs (8 atoms, 75 k-points): 4 s (bands at 3 k-points) and 11 s (bands at 61 k-points) on 4 vCPUs (AMD EPYC).", "The learned potential PET-MAD, first guess at the structure, which DFT may not use (8 atoms): 10 s on 4 vCPUs (AMD EPYC).", "r²SCAN single point, 5 runs (8 atoms): from 4 s to 9 s (both of those: 128 k-points) on 4 vCPUs (AMD EPYC), summing to 28 s.", "r²SCAN relaxation, 3 runs (8 atoms, 75 k-points): from 4 s (2 steps) to 6 s (6 steps) on 4 vCPUs (AMD EPYC), summing to 16 s.", "r²SCAN relaxation (128 atoms, 2×2×2 k-mesh, 4 steps): 2.1 min on 16 vCPUs (Intel Xeon).", "r²SCAN single point with band energies, 4 runs (8 atoms): from 3 s (75 k-points, bands at 3 k-points) to 4 s (75 k-points, bands at 61 k-points) on 4 vCPUs (AMD EPYC), summing to 13 s.", "r²SCAN single point with band energies (128 atoms, 1 k-point, bands at 1 k-point): 31 s on 16 vCPUs (Intel Xeon).", "The learned potential PET-MAD, relaxations of the shaken end members, with the choice of their supercell (128 atoms): 71 s on 4 vCPUs (AMD EPYC).", "HSE06 single point with band energies, 4 runs (8 atoms, bands at 2 k-points): from 6 s (75 k-points) to 33 s (5×5×5 k-mesh) on 16 vCPUs, summing to 57 s.", "icet and the learned potential PET-MAD, search for a special quasirandom structure, and its relaxation to start DFT from (128 atoms): 81 s on 4 vCPUs (AMD EPYC).", "r²SCAN+SOC single point with band energies, 2 runs (8 atoms, 16 k-points, bands at 2 k-points): 4 to 6 s each on 4 vCPUs (AMD EPYC).", "HSE06 single point with unfolded bands (128 atoms, 1 k-point, bands at 1 k-point): 11 min on 32 vCPUs (AMD EPYC).", "HSE06 single point with unfolded bands, 2 runs (8 atoms, 16 k-points, bands at 2 k-points): 17 s to 2.1 min each on 16 vCPUs (Intel Xeon).", "r²SCAN single point with unfolded bands, 3 runs (bands at 2 k-points): from 4 s (8 atoms, 16 k-points) to 3.5 min (128 atoms, 1 k-point) on 16 vCPUs (Intel Xeon), summing to 3.7 min.", "Together these used 9.0 vCPU-hours.", "Its runs, timed or not, include those on its pure end members."]}}